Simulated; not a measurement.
{"formula": "SiN2", "space_group": "Pa-3", "property": "point defect", "of": {"defect": "P on N's site"}, "method": {"name": "r²SCAN supercell at one k-point, searched from several starting structures in PBEsol, corrected for its size, and set against HSE06's band edges", "program": "VASP 6.6.1, with our DFT code for the band edges and the permittivity, and pydefect 0.10.1 for the correction", "known_error": "This sort of defect wasn't checked systematically, but donors' levels deeper than 0.1 eV were 0.4 eV from measured ones on average, and anion vacancies' 0.6 eV; formation energies were 0.5 eV off for Schottky and Frenkel pairs, nearly all in halides, and a like calculation of neutral oxygen vacancies was 0.8 eV off."}, "notes": ["The remaining notes are on the crystal's structure and ground state.", "The gap in r²SCAN is typically 20 to 30% too narrow, by our tests."], "caution": "Some of these results are doubtful; see the notes after them.", "values": {"host_band_gap_eV": 6.73, "stable_charges": [2, 1, 0], "further_charges_may_be_stable": true, "transition_levels": [{"charges": "+2/+1", "above_valence_band_eV": 0.39, "below_conduction_band_eV": 6.34}, {"charges": "+1/0", "above_valence_band_eV": 0.87, "below_conduction_band_eV": 5.86}], "formation_energy_with_fermi_level_at_valence_band_top_eV": {"+2": 4.64, "+1": 5.03, "0": 5.9}, "formation_energy_with_fermi_level_in_mid_gap_eV": 5.9, "growth_for_these_energies": {"chemical_potentials_from_elements_at_0_K_eV": {"P": -1.12, "N": 0.0}, "in_equilibrium_with": ["the phases into which the crystal would decompose, in its place", "solid Si₃N₄ from the Materials Project", "solid P₃N₅ from the Materials Project"]}, "unpaired_electrons": {"+2": 2, "+1": 1, "0": 0}}, "structure": {"cell": {"a": 4.44}, "sites": [["Si", "4a", 0, 0, 0], ["N", "8c", 0.4043, 0.4043, 0.4043]], "relaxed_in": "r²SCAN", "starting_structure": "a calculated one from the Open Quantum Materials Database"}, "ground_state": {"method": "r²SCAN", "program": "our DFT code", "energy_above_hull_meV_per_atom": 375, "magnetic_order": "none"}, "notes_on_the_results": {"notes": ["Charges from +4 to −4 were calculated, in a supercell of 108 atoms whose images lie 9.9 Å apart. There, at one mean-value k-point, away from Γ, VASP relaxed 26 defect structures with PBEsol, and then, with r²SCAN, the best at each charge that the defect held. A relaxation stops, often at its first step in the second functional, once it is predicted to gain under 4 meV more in the first or 8 meV in the second, and that gain is counted. One that runs out of steps may have up to 50 meV left. The size correction (after Kumagai and Oba) uses a static permittivity of 10.7.", "Aligned by the mean electrostatic potential, HSE06's valence-band top lies 0.67 eV below r²SCAN's, and its conduction-band bottom 0.30 eV above r²SCAN's, whose gap is 5.76 eV with the supercell's settings. Unless it is said below, a deep level stays put while those edges move, so its depth changes by that edge's shift.", "At a charge of 0, it has 1 N at 1.63 Å, where N had 1 N at 1.47 Å. At a charge of +1, with one unpaired electron, it has 1 N at 1.61 Å, where N had 1 N at 1.47 Å. At a charge of +2, with two unpaired electrons, it has 1 N at 1.59 Å, where N had 1 N at 1.47 Å. At a charge of −2, it has 1 N at 1.64 Å, where N had 1 N at 1.47 Å. At a charge of −4, it has 1 N at 1.64 Å, where N had 1 N at 1.47 Å.", "By these energies the crystal can't form from N₂ at 1000 K and 1 bar (−1.03 eV for N), so, of the growths that its competing phases allow, the one that needs the least of that gas is taken, whether or not it is the best. These energies put the crystal 372 meV per atom above its competing phases of other formulas, so it is taken as level with them, which narrows the chemical potentials' range or fixes them.", "The following capture's numbers are only for information, and aren't settled, since the energy of one of its two charges isn't. At a charge of −2 the defect can capture a hole from the valence-band top, which frees 3.93 eV. The atoms then move, by 1.1 amu^½ Å in mass-weighted distance, and give 1.11 eV to phonons, so the emission peaks at 2.82 eV. Of that relaxation, 0.16 eV is the correction for the cell's size, mostly for the ions' polarisation beyond it. The motion and its forces are only those within the cell. By the forces that set off that motion, the phonons' mean energy is 87 meV, and so the Huang–Rhys factor is 13. That makes the band 0.73 eV wide at half its height in the cold, and 0.76 eV at 300 K. The two states' parabolas cross 1.8 eV up, which is the classical barrier to capture without light. Any error in HSE06's gap passes into these energies. This capture is at the level (−1/−2), 3.93 eV above the valence-band top and 2.80 eV below the conduction-band bottom. That isn't among the levels above, since the state at a charge of −1 misses being stable by 0.16 eV where it comes nearest. In that state, with one unpaired electron and 85% of the atoms' spin on two N, it has 1 N at 1.63 Å, where N had 1 N at 1.47 Å.", "At a charge of −2, but for the move of the conduction-band bottom to HSE06's, electrons are bound hardly more deeply than in the perfect crystal, if at all, and may lie on the host. So that charge isn't counted. At a charge of −4, but for the move of the conduction-band bottom to HSE06's, electrons are bound hardly more deeply than in the perfect crystal, if at all, and may lie on the host. So that charge isn't counted. Whether a charge more negative than 0 is stable isn't known, since that turns on an energy that this method can't give.", "These numbers aren't settled, and are only for information. With the Fermi level at the valence-band top, the formation energy came out at 6.50 eV at a charge of +4, 6.05 eV at +3, 10.16 eV at −1, 14.08 eV at −2, 19.09 eV at −3 and 23.71 eV at −4. Counted from the valence-band top, the runs put the level (0/−2) at 4.09 eV and the level (−2/−4) at 4.81 eV.", "No growth is in equilibrium with so unstable a crystal. Its own atoms' chemical potentials are on average 0.37 eV higher than those that are used, and one element's may be several times that, which would shift the formation energies, but not the levels.", "The level (+2/+1) lies inside r²SCAN's own valence band, and would leave the gap if it moved with that edge to HSE06's. Each charge's spin was chosen in PBEsol, at a k-point that splits degenerate levels, so a higher one may be the true one. An electron that might trap itself beside it wasn't sought. Only the nearest neighbours are listed, so longer bonds may be left out. HSE06 often makes so wide a gap too narrow, by a few tenths of an eV or, in the widest, by over 2 eV, so levels may lie further from one edge or both than is given, and one just inside the true gap may be missed. The edges' error also passes into the formation energies of charged states, and of those with a shallow or localised carrier."]}, "run_times": {"this_property": ["Our DFT code, r²SCAN single point (12 atoms, 5×5×5 k-mesh): 6 s on 4 vCPUs (AMD EPYC).", "Our DFT code, HSE06 single point with band energies (12 atoms, 54 k-points, bands at 4 k-points): 14 s on 16 vCPUs (AMD EPYC).", "Our DFT code, r²SCAN single point with band energies (12 atoms, 250 k-points, bands at 4 k-points): 3 s on 4 vCPUs (AMD EPYC).", "Our DFT code, r²SCAN DFPT Γ-point phonons, permittivity and Born charges with their ground state (12 atoms, 5×5×5 k-mesh, 5×5×5 k-mesh for the density and further k-points of its own for the field's response): 8 s on 16 vCPUs (AMD EPYC).", "pydefect, finite-size charge corrections, 45 runs: 2 to 7 s each on 4 vCPUs (AMD EPYC), summing to 2.3 min.", "Its runs, timed or not, include those on the perfect crystal, and any on an element, but not those behind its hull of competing phases."]}}